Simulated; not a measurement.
{"formula": "ScHf5Fe4", "space_group": "P4/mmm", "property": "magnetic ground state among collinear orders", "method": {"name": "r²SCAN", "program": "dft", "known_error": "On metals of V to Ni other than oxides and halides in our tests, it told rightly whether a magnet has a net moment or is an antiferromagnet in 82 of 96, made strong magnets' net moments 14% too large on average, and gave moments to 13 of 22 that have no magnetic order. Its competing phases and elements may have used any of our builds. Put on one zero, their energies agreed within 0.13 meV per atom in nine of ten, but about one magnetic run in fifty ended in another state."}, "notes": ["The moments are spins alone, and a site's is that within a sphere whose radius is about 0.4 of its atom's shortest bond.", "A label such as Hf1 counts that element's sites, in the structure's order.", "The values with spin–orbit coupling rest on a further run, with no atom moved and the spins started along c. All the others leave it out.", "The polarisation is averaged over about 0.1 eV.", "Moments that are too large can reverse the polarisation's sign, as they do in iron.", "r²SCAN puts the magnetic metals Cr, Fe and Co too low in energy beside many of their compounds, so one that has been made can seem unstable, most of all where that element is among its competing phases.", "In our tests r²SCAN made most magnetic metals' net moments too large, a few by over half. A weak moment can be several times too large, and even a large one may not be real."], "caution": "Some of these results are doubtful; see the notes after them.", "values": {"magnetic_order": "ferromagnetic", "kind_of_order_is_decided_in_this_method": false, "net_moment_μB_per_formula_unit": 3.29, "magnetisation_T": 0.22, "site_moments_μB": {"Sc": 0.69, "Hf1": -0.06, "Hf3": -0.18, "Fe1": 1.35, "Fe2": 0.12}, "spin_polarisation_at_fermi_level_percent": 54, "with_spin_orbit": {"sizes_of_spin_moments_μB": {"Sc": 0.68, "Hf": {"from": 0.03, "to": 0.18}, "Fe": {"from": 0.12, "to": 1.32}}, "net_spin_moment_μB_per_formula_unit": 3.2}, "without_it_on_the_same_k_points": {"sizes_of_spin_moments_μB": {"Sc": 0.68, "Hf": {"from": 0.03, "to": 0.18}, "Fe": {"from": 0.11, "to": 1.31}}, "net_spin_moment_μB_per_formula_unit": 3.2}, "list_of_orders": [{"order": "the ground state's order", "energy_meV_per_magnetic_atom": -0.1}, {"order": "parallel spins", "energy_meV_per_magnetic_atom": 0}, {"order": "spins opposed in all of the Fe2–Fe2 pairs at 3.11 Å and all of the Fe1–Fe2 pairs at 3.17 Å (no moment on Sc and 1.0 to 1.3 μB on Fe)", "energy_meV_per_magnetic_atom": 33}]}, "structure": {"cell": {"a": 3.141, "c": 17.333}, "sites": [["Sc", "1a", 0, 0, 0], ["Hf", "1d", 0.5, 0.5, 0.5], ["Hf", "2h", 0.5, 0.5, 0.1399], ["Hf", "2h", 0.5, 0.5, 0.3192], ["Fe", "2g", 0, 0, 0.2273], ["Fe", "2g", 0, 0, 0.4103]], "relaxed_in": "r²SCAN", "starting_structure": "a calculated one from the Alexandria database"}, "ground_state": {"method": "r²SCAN", "program": "dft", "energy_above_hull_meV_per_atom": 90}, "notes_on_the_results": {"notes": ["By their coarse meshes of k-points, the list's energies can be several meV off.", "The magnetic order is undecided, since the lowest states are too close to rank with confidence. The values are for one of them.", "This is the lowest state found from 33 collinear starts. The list's distances and energies, per magnetic atom, are from rougher runs with fewer k-points, on the structure relaxed from parallel spins. The differences below zero are too small for those runs to tell, and the lowest had no final run. The list leaves out further states, from +51 up. The atoms that count as magnetic here are all of the Sc and half of the Fe."]}}